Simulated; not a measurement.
{"formula": "Cs5ScO4", "space_group": "Pmmn", "property": "refractive index and optical absorption", "method": {"name": "r²SCAN+rVV10 by independent particles, moved to HSE06's gap, without excitons, local fields, phonons or spin–orbit coupling", "program": "dft", "known_error": "In our tests on 54 crystals with direct gaps over 1.2 eV, it missed the refractive index measured below the gap by 3% on average, while Abbe numbers were about a quarter too high, and absorption near the edge was often only half the measured."}, "notes": ["The onsets share the error of HSE06's gap. In our tests on 150 semiconductors to which it gave 1 to 4 eV, HSE06 missed the measured gap by 0.3 eV on average, and was up to about 1 eV too narrow in ionic ones.", "The remaining notes are on the crystal's structure and ground state.", "The gap in r²SCAN+rVV10 is typically 20 to 30% too narrow, by our tests."], "structure": {"origin_choice": 2, "cell": {"a": 8.054, "b": 9.605, "c": 6.888}, "sites": [["Cs", "2a", 0.25, 0.25, 0.1441], ["Cs", "8g", 0.0114, 0.5627, 0.2604], ["Sc", "2b", 0.25, 0.75, 0.7856], ["O", "4e", 0.25, 0.5746, 0.9472], ["O", "4f", 0.5388, 0.25, 0.37]], "relaxed_in": "r²SCAN+rVV10", "starting_structure": "a calculated one from the Alexandria database"}, "values": {"refractive_index_at_long_wavelengths": 1.83, "electronic_permittivity": 3.34, "refractive_index_at_589_nm": 1.87, "refractive_index_at_589_nm_by_polarisation": {"along a": 1.89, "along b": 1.86, "along c": 1.86}, "birefringence_at_long_wavelengths": 0.029, "birefringence_at_589_nm": 0.037, "abbe_number": 26, "onset_of_direct_absorption_at_1_per_μm_eV": 3.98, "onset_above_band_gap_eV": 1.04, "onset_of_direct_absorption_at_10_per_μm_eV": 4.7, "direct_absorption_at_589_nm_per_μm": 0, "efficiency_of_an_ideal_solar_cell_0.5_μm_thick_by_direct_absorption_percent": 0.3}, "ground_state": {"method": "r²SCAN+rVV10", "program": "dft", "energy_above_hull_meV_per_atom": 57, "magnetic_order": "none"}, "notes_on_the_results": {"notes": ["Every transition is moved up by 0.95 eV, which makes the least direct gap 3.02 eV, as in HSE06. The band gap in HSE06 is 2.94 eV, and without phonons nothing is absorbed between the two.", "The transition across r²SCAN+rVV10's least direct gap, at Γ, is forbidden or nearly so: its Kane energy 2|p|²/m is under 0.01 eV. The first transition at that point whose mean Kane energy is 1 eV or more lies 2.73 eV higher.", "Direct absorption that is under 1 per μm, but can still matter in a thick piece, begins at the least direct gap of 3.02 eV.", "Some polarisation reaches 1 per μm at 3.91 eV, and at 4.12 eV all of them do, a spread of 0.21 eV. By axis, it is first reached at 3.91 eV along a, 4.12 eV along b and 3.96 eV along c.", "Up to 10 eV, the mean ε₂, smoothed by 0.1 eV, has peaks of 3.2 at 6.7 eV, 2.8 at 7.8 eV and 2.7 at 8.7 eV.", "Sunlight (AM1.5G) offers 2.2 mA/cm² above the band gap of 2.94 eV, of which a film 500 nm thick on a mirror, with no reflection at its front, absorbs 0.1 by direct transitions. With only the radiative loss of a perfect absorber with that gap, a film's efficiency would be 0.3%.", "The remaining notes are on the crystal's structure and ground state.", "Another structure of this formula, one built by analogy with a form of Cs₅FeO₄, in space group P2_1/c, lies 51 meV per atom below the crystal."]}, "run_times": {"this_property": ["HSE06 single point with band energies (20 atoms, 24 k-points, bands at 4 k-points): 26 s on 32 vCPUs (Intel Xeon).", "r²SCAN+rVV10 single point with independent-particle optics (20 atoms, 36 k-points, 186 bands, k·p interpolation between the k-points): 2.3 min on 4 vCPUs (Intel Xeon).", "r²SCAN+rVV10 single point with independent-particle optics (20 atoms, 36 k-points, 1 k-point for the optics, 46 empty bands): 63 s on 4 vCPUs (Intel Xeon).", "Together these used 27 vCPU-minutes."]}}